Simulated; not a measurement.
{"formula": "Mg5In2Ga", "space_group": "I4/mmm", "property": "plasma frequency and Fermi velocity", "method": {"name": "r²SCAN", "program": "The DFT code and BoltzTraP2 26.3.1", "known_error": "In our tests on 28 metals, its plasma frequencies missed the measured ones by 13% in the median and were mostly too high, most of all in the magnets Fe and FeSn, at 1.7 and 2.6 times the measured."}, "notes": ["BoltzTraP2 interpolated the bands from 2044 irreducible k-points. The sums over the Fermi surface are at 300 K, without spin–orbit coupling. The plasma frequency is Drude's, unscreened. All electrons are taken to have one mean free path λ, which isn't calculated. Correlations that make electrons heavier are left out."], "values": {"plasma_frequency_eV": 7.41, "rms_fermi_velocity_1e5_m_per_s": 11.3, "resistivity_times_mean_free_path_1e-16_ohm_m2": 10.6, "lowest_plasma_frequency_eV": 6.75, "highest_plasma_frequency_eV": 7.72, "resistivity_times_mean_free_path_along_best_axis_1e-16_ohm_m2": 9.92, "resistivity_times_mean_free_path_along_worst_axis_1e-16_ohm_m2": 12.4}, "structure": {"cell": {"a": 4.47, "c": 17.186}, "sites": [["Mg", "2a", 0, 0, 0], ["Mg", "8g", 0, 0.5, 0.1197], ["In", "4e", 0, 0, 0.2479], ["Ga", "2b", 0, 0, 0.5]], "relaxed_in": "r²SCAN", "starting_structure": "a calculated one from the Alexandria database"}, "ground_state": {"method": "r²SCAN", "program": "dft", "energy_above_hull_meV_per_atom": 47, "magnetic_order": "none"}, "notes_on_the_results": {"notes": ["The plasma frequency is 7.72 eV in the ab plane and 6.75 along c, with a root mean square of 7.41. On their own k-mesh, these sums have 0.35 states per eV and atom at the Fermi level.", "The resistivity times λ is 9.92 × 10⁻¹⁶ Ω m² in the ab plane and 12.4 along c, with a harmonic mean of 10.6."]}, "run_times": {"this_property": ["r²SCAN single point with band energies (8 atoms, 243 k-points, bands at 60 k-points): 11 s on 4 vCPUs (AMD EPYC).", "r²SCAN single point with band energies, 8 runs (8 atoms, 243 k-points): from 5 s (bands at 157 k-points) to 25 s (bands at 2,044 k-points) on 16 vCPUs (AMD EPYC), summing to 87 s.", "BoltzTraP2, band interpolation and Boltzmann transport, 5 runs (8 atoms, 6 bands): from 13 s (157 irreducible k-points) to 41 s (2,044 irreducible k-points) on 4 vCPUs (AMD EPYC), summing to 1.7 min.", "Together these used 31 vCPU-minutes."]}}